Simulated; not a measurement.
{"formula": "BaY3F11", "space_group": "Pmma", "property": "spin–orbit splittings at the band edges", "method": {"name": "r²SCAN with spin–orbit coupling", "program": "dft", "known_error": "In our tests on 11 semiconductors with no atom heavier than tellurium, r²SCAN's split-off energies were typically 5% under the measured ones (in Carrier and Wei, arXiv:cond-mat/0403409), while its gaps are usually too narrow, and its spin splittings have had only one test against measurement (Sakano et al., arXiv:1205.3005)."}, "notes": ["The bands, and so the gap, were made self-consistent with spin–orbit coupling, with no atom moved.", "The crystal has an inversion, which with time reversal keeps every level twofold, so no band's spins are split.", "Coordinates of k are in the reciprocal axes of the conventional cell.", "The remaining notes are on the crystal's structure and ground state.", "The gap of a halide in r²SCAN is typically 25 to 35% too narrow, by our tests."], "values": {"r²SCAN_gap_without_the_coupling_eV": 6.53, "r²SCAN_gap_with_the_coupling_eV": 6.5, "valence_top_at": "near k = (0.5, 0.29, 0.08)", "conduction_bottom_at": "Γ", "valence_spin_splitting_meV": 0, "valence_spin_splitting_coefficient_α_eV_Å": 0, "conduction_spin_splitting_meV": 0, "conduction_spin_splitting_coefficient_α_eV_Å": 0}, "structure": {"cell": {"a": 8.695, "b": 4.372, "c": 16.075}, "sites": [["Ba", "2e", 0.25, 0, 0.4852], ["Y", "2a", 0, 0, 0], ["Y", "4i", 0.0006, 0, 0.27], ["F", "2b", 0, 0.5, 0], ["F", "2e", 0.25, 0, 0.2895], ["F", "2e", 0.25, 0, 0.7336], ["F", "2e", 0.25, 0, 0.989], ["F", "2f", 0.25, 0.5, 0.4217], ["F", "4i", 0.0217, 0, 0.1348], ["F", "4i", 0.0247, 0, 0.596], ["F", "4j", 0.0069, 0.5, 0.7351]], "relaxed_in": "r²SCAN", "starting_structure": "a calculated one from the Alexandria database"}, "ground_state": {"method": "r²SCAN", "program": "dft", "energy_above_hull_meV_per_atom": 150, "magnetic_order": "none"}, "notes_on_the_results": {"notes": ["Without the coupling, neither edge is a threefold level that lies clear of the other bands, so no split-off energy is given.", "The remaining notes are on the crystal's structure and ground state.", "Another structure of this formula, one from the Materials Project in space group P-1, lies 102 meV per atom below the crystal."]}, "run_times": {"this_property": ["r²SCAN+SOC single point with band energies (30 atoms, 16 k-points, with a search for the band edges over many further k-points): 25 s on 16 vCPUs (AMD EPYC)."]}}